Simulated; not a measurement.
{"material": "amorphous SiO₂/largely crystalline HfO₂ with an oxide layer of 50% Be and 50% Mg, at 10.9×10¹⁴ cations/cm²", "family": "thinner and thicker dipole layers between amorphous silica and largely crystalline hafnia", "design": {"dopant": "Be", "codopant": "Mg", "share": 50, "cations": 12}, "added_cations_1e14_per_cm2": {"Be": 5.44, "Mg": 5.44}, "method": "Learned potentials made this structure. NEP89 quenched the two films, and PET-MAD relaxed them, and then, with every mass set to 25 u, melted the middle of the stack at 5000 K, held it at 3200 K for 4.5 ps, cooled it to 1400 K in 9 ps and then to 100 K, and relaxed it. r²SCAN at 500 eV (PAW, Γ point, dipole correction) then relaxed it for up to 12 steps, towards 0.12 eV/Å. Atoms tagged 0 stayed where the potentials put them, and those tagged 2 moved as one body. The undoped stacks' and crystalline oxides' values were calculated beforehand in the DFT code, with the same PAW files. A threshold shift is the vacuum step of a blank, which is the same stack with a layer of HfO₂, less this stack's. The blank's layer has as many cations as this one. What HSE06 adds to the blank is taken from a blank with eight. No cell was tested for whether bonds still join the silica to the hafnia.", "check_against_measurements": "At this dose the method failed its check. With La, Al and Y, mean shifts from the blank were 0.37 V off, where predicting no shift gives 0.29, though the three came out in the measured order. From the stack with no layer, which wasn't the check's zero, they were 0.20 V off. The measured values were interpolated or scaled from other doses, and the other elements and quantities are unchecked at this one. No measured shift was compared for Be. Measured with Mg alone, in other stacks: −0.2 V (Ritzenthaler et al., ICICDT 2015) and −0.5 V (Sato et al., VLSI Symposium 2008), both at unknown doses.", "limits": "There is no silicon channel, gate metal or fixed charge, and the layer was put at the interface by hand. The potentials have no explicit long-range electrostatics. PET-MAD's energies favour large dipoles more than r²SCAN's do, so it probably exaggerates differences between layers. The slab's free faces can set its gap. The melt's height is fixed by an assumed volume for each oxide, which the added thickness mostly repeats.", "note": "This is one small glass. Its step scatters from glass to glass by 0.6 to 1.2 V, depending on the layer, so only the mean of many is a prediction. A state's shares are as the DFT code divides it among the atoms, and another division would give other shares.", "zero_of_the_shifts": "The blank only adds HfO₂ to HfO₂, which should shift nothing, yet its vacuum step lies 0.41 ± 0.05 V from that of the stack with no layer, for an unknown cause. So the zero of these shifts is unsure by about that much, and those from the blank were mostly more negative than the measured ones. This layer's mean shift is negative from the blank and positive from the stack with no layer, so the calculation doesn't show which way it moves a threshold.", "threshold_shift_of_all_cells_V": {"mean": -0.399, "standard_error": 0.084, "cells": 128, "mean_from_the_stack_with_no_layer": 0.011}, "r2SCAN": {"vacuum_step_hafnia_less_silica_eV": 1.24, "slab_gap_eV": 1.261, "highest_filled_state_shares": {"O": 0.95, "Si": 0.0, "Hf": 0.04, "Mg": 0.01, "Be": 0.01}, "lowest_empty_state_shares": {"O": 0.46, "Si": 0.54, "Hf": 0.0, "Mg": 0.0, "Be": 0.0}, "threshold_shift_V": -2.352, "largest_force_left_eV_per_angstrom": 0.074, "dopants": {"Be": {"effective_coordination_number": 3.5, "oxygen_bond_angstrom": 1.628, "share_of_its_oxygens_on_Si": 0.41, "share_of_its_oxygens_on_Hf": 0.59}, "Mg": {"effective_coordination_number": 4.1, "oxygen_bond_angstrom": 2.008, "share_of_its_oxygens_on_Si": 0.5, "share_of_its_oxygens_on_Hf": 0.67}}, "Si_O_Si_bridges": 41, "oxygens_on_one_Si": 13, "O_O_bonds": 0}, "structure_from_the_learned_potentials": {"cell_angstrom": [10.5, 10.5, 29.0], "elements": "O O O Si O Si Si Si O O O O O O Si O Si Si O O O O O O Si O Si O O Si Si Si O Si O O O Si Si O O O O O O O O Si O O O Si O Si O O O O O O Si O Si O Si O Si O Si O Si O O O O O O O Hf O O O O O O Hf Hf Hf O Hf O Hf O O Hf O O O O O O O O O O Hf O O Hf O O O O Hf O Hf Hf O O O O Hf O Hf O O Hf O O O Hf Hf O O Hf Hf Hf Hf O Hf Hf O O Hf O O O O O Mg Mg O Be O Mg Be O Mg Mg Be O Be Be Mg Be O O O", "tags": "101000111111111001111000110001010101111100111011101011100000001001110000112112112122122211111222121211211222112211112222212112211111212222212221111111111111111111111111", "positions_angstrom": [[5.284, 7.757, 11.687], [4.009, 0.845, 6.015], [2.587, 1.182, 12.771], [4.506, 9.771, 6.13], [3.148, 3.468, 6.482], [2.521, 4.906, 7.079], [3.472, 4.598, 9.888], [8.917, 2.967, 9.54], [4.874, 10.276, 12.475], [8.766, 4.307, 13.142], [7.823, 0.599, 14.878], [9.828, 8.131, 12.748], [3.263, 7.573, 10.045], [7.371, 9.207, 12.26], [6.574, 2.921, 11.29], [4.399, 2.02, 8.375], [7.486, 9.611, 6.321], [3.976, 1.856, 9.93], [3.939, 5.427, 13.778], [3.296, 0.487, 10.406], [7.338, 2.075, 12.433], [7.993, 0.663, 6.18], [10.472, 0.589, 6.564], [8.596, 8.468, 5.907], [5.896, 9.275, 11.66], [6.45, 4.432, 11.818], [9.773, 7.464, 6.463], [3.448, 8.718, 5.419], [9.188, 4.302, 8.592], [3.28, 10.477, 11.998], [3.411, 1.947, 7.077], [7.442, 5.221, 12.812], [0.634, 7.739, 5.573], [9.452, 0.703, 14.757], [2.069, 1.305, 7.736], [0.314, 2.649, 18.168], [2.165, 6.269, 11.968], [8.542, 8.087, 11.865], [2.42, 5.222, 13.252], [7.341, 3.03, 9.899], [2.666, 6.396, 6.371], [0.243, 10.16, 8.96], [8.859, 8.483, 10.28], [2.899, 3.162, 10.157], [2.249, 3.657, 12.816], [9.349, 5.873, 6.39], [5.851, 9.785, 10.103], [2.123, 7.726, 11.211], [0.806, 7.915, 10.354], [8.902, 1.745, 8.458], [5.132, 2.28, 10.946], [9.834, 4.478, 7.104], [4.543, 5.429, 10.659], [5.057, 4.481, 14.496], [9.74, 2.764, 10.958], [1.863, 9.152, 7.259], [10.144, 7.732, 8.04], [6.03, 9.548, 5.548], [9.42, 3.087, 6.298], [0.948, 4.583, 7.253], [9.185, 1.55, 6.858], [3.348, 5.159, 8.436], [4.749, 7.049, 10.351], [7.209, 9.273, 7.884], [2.166, 7.961, 6.144], [6.545, 5.243, 14.204], [10.225, 8.628, 9.397], [2.781, 3.037, 17.575], [1.078, 0.036, 7.62], [4.611, 9.432, 7.728], [5.838, 8.989, 8.682], [5.655, 7.423, 9.071], [8.275, 4.407, 19.803], [0.129, 6.53, 18.095], [1.728, 4.397, 23.529], [8.065, 10.15, 17.592], [5.885, 7.894, 19.993], [4.167, 0.888, 23.579], [9.635, 0.924, 18.282], [5.142, 2.374, 18.139], [1.764, 2.651, 21.572], [8.318, 0.877, 19.784], [1.727, 0.897, 23.525], [6.98, 7.892, 23.53], [0.616, 0.875, 19.886], [5.605, 4.392, 22.056], [0.357, 4.394, 22.054], [8.273, 6.14, 23.154], [0.544, 4.526, 19.818], [7.105, 2.661, 19.434], [8.427, 7.904, 19.273], [1.845, 6.243, 19.389], [2.599, 2.153, 15.174], [4.17, 4.39, 23.58], [5.605, 0.89, 22.057], [9.418, 0.893, 23.581], [2.629, 5.756, 17.548], [1.766, 9.642, 21.571], [10.254, 1.217, 16.108], [9.421, 4.392, 23.579], [9.846, 1.764, 13.492], [7.909, 5.592, 17.57], [9.736, 2.645, 21.764], [6.629, 7.992, 15.545], [10.125, 9.725, 14.707], [8.271, 9.64, 23.155], [9.741, 9.645, 21.766], [4.488, 2.64, 21.766], [7.151, 9.567, 19.412], [3.081, 4.47, 19.734], [7.015, 6.143, 21.57], [9.739, 6.143, 21.76], [5.365, 6.406, 18.098], [4.3, 4.522, 18.12], [10.39, 4.428, 16.259], [9.552, 4.43, 18.168], [8.27, 2.642, 23.156], [4.49, 9.639, 21.763], [7.016, 9.637, 21.572], [6.98, 4.394, 23.526], [1.729, 7.891, 23.523], [3.719, 1.416, 16.656], [1.766, 6.139, 21.567], [1.121, 6.516, 16.228], [3.165, 1.054, 19.566], [4.49, 6.14, 21.763], [0.354, 0.896, 22.056], [5.618, 9.268, 17.984], [3.187, 8.047, 19.15], [5.774, 4.374, 19.734], [1.94, 9.719, 19.298], [1.864, 2.745, 19.459], [9.421, 7.89, 23.576], [5.841, 0.86, 19.974], [0.357, 7.891, 22.051], [5.608, 7.89, 22.056], [3.021, 6.139, 23.152], [3.02, 2.642, 23.155], [4.17, 7.889, 23.58], [7.097, 6.141, 19.371], [3.021, 9.639, 23.154], [7.013, 2.641, 21.573], [6.977, 0.891, 23.526], [6.622, 9.726, 16.252], [1.859, 8.171, 15.849], [4.833, 2.958, 13.922], [0.164, 9.491, 18.107], [1.351, 5.494, 14.385], [8.346, 2.66, 17.88], [6.498, 6.235, 16.32], [0.884, 2.26, 12.264], [2.473, 0.064, 17.319], [9.934, 8.235, 14.279], [0.683, 7.968, 19.979], [0.967, 9.795, 16.235], [8.845, 2.672, 12.613], [2.508, 9.052, 12.071], [1.044, 2.835, 16.3], [6.183, 1.38, 14.015], [4.809, 7.917, 18.726], [5.197, 0.554, 15.548], [3.132, 2.473, 13.736], [4.611, 1.395, 19.289], [9.856, 5.173, 14.558], [10.013, 7.976, 18.818], [9.865, 7.007, 15.186], [7.822, 6.615, 12.093], [5.072, 4.593, 16.1]]}, "structure_after_r2SCAN": {"cell_angstrom": [10.5, 10.5, 29.0], "elements": "O O O Si O Si Si Si O O O O O O Si O Si Si O O O O O O Si O Si O O Si Si Si O Si O O O Si Si O O O O O O O O Si O O O Si O Si O O O O O O Si O Si O Si O Si O Si O Si O O O O O O O Hf O O O O O O Hf Hf Hf O Hf O Hf O O Hf O O O O O O O O O O Hf O O Hf O O O O Hf O Hf Hf O O O O Hf O Hf O O Hf O O O Hf Hf O O Hf Hf Hf Hf O Hf Hf O O Hf O O O O O Mg Mg O Be O Mg Be O Mg Mg Be O Be Be Mg Be O O O", "tags": "101000111111111001111000110001010101111100111011101011100000001001110000112112112122122211111222121211211222112211112222212112211111212222212221111111111111111111111111", "positions_angstrom": [[5.333, 7.855, 11.698], [4.009, 0.845, 6.015], [2.601, 1.437, 12.782], [4.506, 9.771, 6.13], [3.148, 3.468, 6.482], [2.521, 4.906, 7.079], [3.382, 4.689, 9.932], [8.867, 2.983, 9.522], [4.797, 10.386, 12.438], [8.792, 4.64, 13.034], [7.77, 1.212, 14.885], [9.879, 8.738, 12.645], [3.299, 7.807, 10.058], [7.338, 9.499, 12.202], [6.548, 3.221, 11.187], [4.399, 2.02, 8.375], [7.486, 9.611, 6.321], [3.942, 2.008, 9.934], [3.886, 5.89, 13.666], [3.287, 0.646, 10.428], [7.268, 2.502, 12.43], [7.993, 0.663, 6.18], [10.472, 0.589, 6.564], [8.596, 8.468, 5.907], [5.846, 9.416, 11.657], [6.647, 4.815, 11.448], [9.773, 7.464, 6.463], [3.448, 8.718, 5.419], [9.188, 4.302, 8.592], [3.224, 10.672, 12.029], [3.411, 1.947, 7.077], [7.495, 5.545, 12.623], [0.634, 7.739, 5.573], [9.391, 1.234, 14.763], [2.069, 1.305, 7.736], [0.275, 3.351, 18.098], [2.091, 6.462, 11.867], [8.573, 8.466, 11.834], [2.38, 5.537, 13.208], [7.274, 2.998, 9.786], [2.666, 6.396, 6.371], [0.243, 10.16, 8.96], [8.819, 8.678, 10.209], [2.771, 3.244, 10.097], [2.254, 3.965, 12.775], [9.349, 5.873, 6.39], [5.803, 9.834, 10.065], [2.096, 7.934, 11.168], [0.781, 7.956, 10.294], [8.902, 1.745, 8.458], [5.048, 2.645, 10.913], [9.834, 4.478, 7.104], [4.416, 5.559, 10.706], [5.041, 5.014, 14.401], [9.671, 2.909, 10.94], [1.863, 9.152, 7.259], [10.144, 7.732, 8.04], [6.03, 9.548, 5.548], [9.42, 3.087, 6.298], [0.948, 4.583, 7.253], [9.185, 1.55, 6.858], [3.348, 5.159, 8.436], [4.734, 7.156, 10.385], [7.209, 9.273, 7.884], [2.166, 7.961, 6.144], [6.512, 5.619, 13.921], [10.193, 8.669, 9.374], [2.739, 3.753, 17.456], [1.078, 0.036, 7.62], [4.611, 9.432, 7.728], [5.838, 8.989, 8.682], [5.655, 7.423, 9.071], [8.26, 5.147, 19.738], [0.095, 7.259, 17.976], [1.724, 5.159, 23.446], [7.987, 10.872, 17.54], [5.85, 8.63, 19.906], [4.163, 1.65, 23.496], [9.593, 1.632, 18.226], [5.137, 3.154, 18.075], [1.759, 3.412, 21.489], [8.303, 1.62, 19.722], [1.723, 1.659, 23.442], [6.976, 8.653, 23.447], [0.627, 1.598, 19.793], [5.601, 5.153, 21.973], [0.352, 5.155, 21.97], [8.269, 6.902, 23.07], [0.527, 5.263, 19.715], [7.085, 3.412, 19.362], [8.388, 8.64, 19.193], [1.82, 6.977, 19.295], [2.55, 2.646, 15.16], [4.166, 5.152, 23.497], [5.6, 1.651, 21.974], [9.414, 1.655, 23.498], [2.584, 6.451, 17.438], [1.761, 10.403, 21.488], [10.209, 1.825, 16.058], [9.416, 5.154, 23.496], [9.823, 2.172, 13.45], [7.866, 6.32, 17.508], [9.732, 3.406, 21.68], [6.569, 8.661, 15.458], [9.996, 10.242, 14.728], [8.267, 10.402, 23.072], [9.737, 10.407, 21.683], [4.484, 3.402, 21.683], [7.104, 10.308, 19.352], [3.065, 5.208, 19.631], [7.011, 6.904, 21.487], [9.735, 6.904, 21.677], [5.308, 7.132, 18.016], [4.278, 5.244, 18.035], [10.33, 5.056, 16.2], [9.508, 5.147, 18.11], [8.266, 3.404, 23.073], [4.486, 10.401, 21.68], [7.012, 10.398, 21.49], [6.975, 5.156, 23.443], [1.725, 8.652, 23.44], [3.644, 2.017, 16.738], [1.762, 6.9, 21.484], [1.051, 7.084, 16.117], [3.178, 1.817, 19.321], [4.486, 6.901, 21.68], [0.35, 1.657, 21.973], [5.532, 9.992, 17.932], [3.148, 8.747, 19.072], [5.756, 5.131, 19.656], [1.872, 10.414, 19.231], [1.827, 3.494, 19.369], [9.417, 8.652, 23.493], [5.826, 1.613, 19.887], [0.353, 8.653, 21.968], [5.604, 8.651, 21.973], [3.017, 6.901, 23.069], [3.016, 3.403, 23.072], [4.166, 8.651, 23.497], [7.062, 6.884, 19.307], [3.017, 10.4, 23.071], [7.009, 3.402, 21.49], [6.973, 1.652, 23.443], [6.548, 10.38, 16.221], [1.712, 8.751, 15.612], [4.785, 3.474, 13.878], [0.076, 10.178, 18.049], [1.325, 5.868, 14.33], [8.309, 3.388, 17.798], [6.434, 6.951, 16.298], [0.901, 2.514, 12.318], [2.381, 0.622, 17.255], [9.937, 8.78, 14.198], [0.65, 8.691, 19.884], [0.901, 10.368, 16.188], [8.835, 3.02, 12.539], [2.395, 9.268, 12.042], [1.008, 3.463, 16.234], [6.195, 2.069, 14.118], [4.76, 8.64, 18.657], [5.133, 1.238, 15.57], [3.143, 2.868, 13.751], [4.624, 2.195, 19.221], [9.802, 5.648, 14.449], [9.965, 8.708, 18.725], [9.805, 7.493, 14.993], [7.99, 6.96, 12.068], [5.098, 5.283, 15.981]]}, "run_times": ["melt and quench of 2 cells with the learned potential PET-MAD, 64 runs (168 atoms): 2,767 to 6,503 s each on 4 vCPUs (AMD EPYC, Intel Xeon).", "r²SCAN relaxation, 128 runs (168 atoms): 121 to 727 s each on 16 vCPUs (AMD EPYC, Intel Xeon).", "HSE06 single point, 4 runs (168 atoms): 395 to 955 s each on 16 vCPUs (AMD EPYC, Intel Xeon)."]}